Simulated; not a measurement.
{"formula": "NiRh3Ir3", "space_group": "P6_3/m", "property": "magnetic ordering temperature, exchange couplings and magnons", "method": {"name": "r²SCAN linear response, with a classical Monte Carlo", "program": "The DFT code and UppASD 6.0.2"}, "notes": ["The spins are turned slightly, with all the electrons free to relax, and the energy is mapped on E = −Σ J e·e over pairs of unit vectors, so a positive J favours parallel spins.", "The model leaves out anisotropy, which can hold a collinear order against a small gain.", "The Curie–Weiss temperature is much rougher than an ordering temperature, and can have the wrong sign where couplings compete.", "A coupling's neighbours are the number of such pairs that an atom of its first site has, on average.", "The values leave out spin–orbit coupling.", "The remaining notes are on the crystal's structure and ground state.", "r²SCAN can give a metal moments that are too large, or that the real one lacks, and can choose the wrong order."], "caution": "Some of these results are doubtful; see the notes after them.", "values": {"curie_temperature_K": null, "mean_field_temperature_K": null, "curie_weiss_temperature_K": 142, "model_keeps_the_order": false, "magnon_bandwidth_meV": null, "mean_spins_with_what_they_induce_μB": {"Ni": 0.7, "Rh": 0.23, "Ir": 0.25}, "chief_couplings": [{"pair": "Ir–Ir", "distance_Å": 2.65, "neighbours": 2, "J_meV": 1.83}, {"pair": "Ir–Ir", "distance_Å": 2.65, "neighbours": 2, "J_meV": 1.08}, {"pair": "Rh–Ir", "distance_Å": 2.65, "neighbours": 1, "J_meV": 0.78}, {"pair": "Rh–Ir", "distance_Å": 2.69, "neighbours": 2, "J_meV": 1.88}, {"pair": "Rh–Ir", "distance_Å": 2.69, "neighbours": 1, "J_meV": 0.52}, {"pair": "Ni–Ir", "distance_Å": 2.66, "neighbours": 6, "J_meV": 7.82}, {"pair": "Ni–Ir", "distance_Å": 2.69, "neighbours": 3, "J_meV": 3.04}, {"pair": "Ni–Rh", "distance_Å": 2.66, "neighbours": 3, "J_meV": 4.51}, {"pair": "Rh–Rh", "distance_Å": 2.68, "neighbours": 4, "J_meV": 1.84}, {"pair": "Ni–Ni", "distance_Å": 4.35, "neighbours": 2, "J_meV": -1.52}]}, "structure": {"cell": {"a": 7.107, "c": 4.347}, "sites": [["Ni", "2c", "1/3", "2/3", 0.25], ["Rh", "6h", 0.0522, 0.2415, 0.25], ["Ir", "6h", 0.483, 0.3858, 0.25]], "relaxed_in": "r²SCAN", "starting_structure": "a calculated one from the Alexandria database"}, "ground_state": {"method": "r²SCAN", "program": "dft", "energy_above_hull_meV_per_atom": 78, "magnetic_order": "ferromagnetic"}, "notes_on_the_results": {"notes": ["In this calculation it is a metal.", "All of one atom's couplings add up to: Ni +79.2, Rh +17.5, Ir +27.8 meV. The model fades them out between 12 and 24 Å, and each sum is of the faded ones, though the chief couplings are given whole.", "Cooled in UppASD, the model ends in a spiral with a period of about 39 Å, 0.15 meV per spin below this order. That gain is 1.0% of the cooled state's energy. In that state the Ni–Ir pairs at 2.66 Å that are parallel in this order have a mean cosine of +0.94, and the Ni–Ir pairs at 9.10 Å that are parallel in this order have a mean cosine of +0.17.", "In a classical Monte Carlo (UppASD) the cooled state orders at 88 K, against 154 K in mean field. Since that state isn't the collinear order that was calculated, neither of its temperatures is given as a value. Couplings from small turns may not hold so far from the calculated order, so they suggest only that turning some spins would lower it. Moments this small change their size as they turn, which the model leaves out, so the temperatures may be wrong by a factor of two or more.", "The response is on a k-mesh of 588 points, with a smearing of 0.1 eV.", "A metal's distant couplings converge slowly. In our test on 142 metals of up to 16 atoms, by the force theorem, a k-mesh 1.5 times as fine, with the couplings faded out by 36 Å, changed the mean-field temperature by a median 1%. It changed those stiffnesses and magnon speeds that we would give as values by a median 3%, and one in ten by over 14%, and it reversed the order's stability against small turns in 9 of the metals."]}, "run_times": {"this_property": ["r²SCAN single point (14 atoms, 96 k-points, spin-polarised, light settings): 8 s on 4 vCPUs (AMD EPYC).", "r²SCAN single point with exchange couplings (14 atoms, 588 k-points, spin-polarised): 17 min on 16 vCPUs (Intel Xeon).", "UppASD, classical Heisenberg Monte Carlo temperature scan with the model's ground state (14 spins and 29,848 couplings per cell, supercells of some thousands of spins): 24 min on 4 vCPUs (Intel Xeon).", "Together these used 6.1 vCPU-hours."]}}